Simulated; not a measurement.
{"formula": "Al2CS", "space_group": "P-4m2", "property": "point defect", "of": {"defect": "Fe on Al's site"}, "method": {"name": "r²SCAN supercell at one k-point, searched from several starting structures in PBEsol, corrected for its size, and set against HSE06's band edges", "program": "VASP 6.6.1, with our DFT code for the band edges and the permittivity, and pydefect 0.10.1 for the correction", "known_error": "Twenty-nine levels of Ti to Cu, nearly all in tetrahedral semiconductors, were 0.2 eV from measured ones on average, but both in gaps of over 3.5 eV were 0.8 too high; formation energies were 0.5 eV off for Schottky and Frenkel pairs, nearly all in halides, and a like calculation of neutral oxygen vacancies was 0.8 eV off."}, "notes": ["Charges from +3 to −3 were calculated, in a supercell of 64 atoms whose images lie 10.3 Å apart. There, at one mean-value k-point, away from Γ, VASP relaxed 34 defect structures with PBEsol, and then, with r²SCAN, the best at each charge that the defect held. A relaxation stops, often at its first step in the second functional, once it is predicted to gain under 4 meV more in the first or 8 meV in the second, and that gain is counted. One that runs out of steps may have up to 50 meV left. The size correction (after Kumagai and Oba) uses a static permittivity of 9.4 to 11.0 by axis.", "Aligned by the mean electrostatic potential, HSE06's valence-band top lies 0.46 eV below r²SCAN's, and its conduction-band bottom 0.08 eV below r²SCAN's, whose gap is 0.80 eV with the supercell's settings. Unless it is said below, a deep level stays put while those edges move, so its depth changes by that edge's shift."], "caution": "Some of these results are doubtful; see the notes after them.", "structure": {"cell": {"a": 3.443, "c": 5.131}, "sites": [["Al", "2g", 0, 0.5, 0.1885], ["C", "1a", 0, 0, 0], ["S", "1c", 0.5, 0.5, 0.5]], "relaxed_in": "r²SCAN", "starting_structure": "a calculated one from the Open Quantum Materials Database"}, "values": {"host_band_gap_eV": 1.19, "stable_charges": [2, 1, 0], "transition_levels": [{"charges": "+2/+1", "above_valence_band_eV": 0.14, "below_conduction_band_eV": 1.04}, {"charges": "+1/0", "above_valence_band_eV": 0.79, "below_conduction_band_eV": 0.39}], "formation_energy_with_fermi_level_at_valence_band_top_eV": {"+3": 2.26, "+2": 1.27, "+1": 1.41, "0": 2.21, "-1": 3.77}, "formation_energy_with_fermi_level_in_mid_gap_eV": 2.01, "growth_for_these_energies": {"favours_the_defect": "most", "chemical_potentials_from_elements_at_0_K_eV": {"Fe": -0.15, "Al": -0.39}, "in_equilibrium_with": ["the phases into which the crystal would decompose, in its place", "elemental C", "solid Al₄C₃ from the Materials Project", "solid Fe₂Al from Alexandria"]}, "unpaired_electrons": {"+2": 3, "+1": null, "0": 5}, "capture_of_a_carrier": {"charge_before": 0, "captures": "hole", "zero_phonon_line_eV": 0.79, "relaxation_energy_eV": 0.28, "mean_phonon_energy_meV": 56, "huang_rhys_factor": 4.9, "classical_barrier_to_nonradiative_capture_eV": 0.24, "emission_peak_if_radiative_eV": 0.52, "emission_width_at_300_K_eV": 0.33}}, "ground_state": {"method": "r²SCAN", "program": "our DFT code", "energy_above_hull_meV_per_atom": 48, "magnetic_order": "none"}, "notes_on_the_results": {"notes": ["No negative state was found to be stable in the gap (though the crossing (0/−1) lies only 0.38 eV inside the conduction band).", "At a charge of 0, with five unpaired electrons and 86% of the atoms' spin on one Fe, it has 2 C at 2.00 Å and 2 S at 2.37 Å, where Al had 2 C at 1.97 Å and 2 S at 2.35 Å. At a charge of +1, with four unpaired electrons and 88% of the atoms' spin on one Fe, it has 2 C at 1.95 Å and 2 S at 2.34 Å, where Al had 2 C at 1.97 Å and 2 S at 2.35 Å. At a charge of +2, with three unpaired electrons and 85% of the atoms' spin on one Fe, it has 2 C at 1.88 Å and 2 S at 2.30 Å, where Al had 2 C at 1.97 Å and 2 S at 2.35 Å.", "These energies put the crystal 25 meV per atom above its competing phases of other formulas, which is within the functional's error, so it is taken as level with them, which narrows the chemical potentials' range or fixes them.", "At a charge of 0 the defect can capture a hole from the valence-band top, which frees 0.79 eV. The atoms then move, by 0.9 amu^½ Å in mass-weighted distance, and give 0.28 eV to phonons, so the emission peaks at 0.52 eV. Of that relaxation, 0.08 eV is the correction for the cell's size, mostly for the ions' polarisation beyond it. The motion and its forces are only those within the cell. By the forces that set off that motion, the phonons' mean energy is 56 meV, and so the Huang–Rhys factor is 4.9. That makes the band 0.29 eV wide at half its height in the cold, and 0.33 eV at 300 K. The two states' parabolas cross 0.24 eV up, which is the classical barrier to capture without light. Any error in HSE06's gap passes into these energies. Stiff modes rule the phonons' mean energy, so the Huang–Rhys factor is a lower bound. This isn't the light of a transition within Fe's own d or f shells, which wasn't calculated. In our tests in GaN, this method's emission peaks were 0.15 to 0.9 eV too low.", "Where Fe has a partly filled d or f shell, its levels are less sure, since r²SCAN misplaces such a shell. The spin isn't settled, since with two unpaired electrons the charge of +1 lies only about 0.11 eV higher than with four. That near the valence-band top, and at so high a charge, (+2/+1) may not lie in the gap at all, given the error of the correction for the cell's size.", "With the Fermi level at the valence-band top, the formation energy is 6.12 eV at a charge of −2. By these runs that charge is never stable, and in a larger cell the defect may not keep it.", "At a charge of +3, where it isn't stable, the last carriers may be the band's own, which only so small a cell holds near the defect. The level (+2/+1) lies inside r²SCAN's own valence band, and would leave the gap if it moved with that edge to HSE06's. Only the nearest neighbours are listed, so longer bonds may be left out.", "The remaining notes are on the crystal's structure and ground state.", "The crystal lies 48 meV per atom above another structure of this formula, one from OQMD in space group I-42d.", "At its size, the gap in r²SCAN is typically 20 to 40% too narrow, by our tests, and can be under half the real one."]}, "run_times": {"this_property": ["Our DFT code, r²SCAN single point (4 atoms, 150 k-points): 5 s on 4 vCPUs (Intel Xeon).", "Our DFT code, HSE06 single point with band energies (4 atoms, 256 k-points, bands at 1 k-point): 13 s on 16 vCPUs (Intel Xeon).", "Our DFT code, r²SCAN single point with band energies (4 atoms, 432 k-points, bands at 4 k-points): 8 s on 4 vCPUs (Intel Xeon).", "Our DFT code, r²SCAN DFPT Γ-point phonons, permittivity and Born charges with their ground state (4 atoms, 256 k-points, further k-points of its own for the field's response): 20 s on 4 vCPUs (AMD EPYC).", "pydefect, finite-size charge corrections, 41 runs: 2 to 3 s each on 4 vCPUs, summing to 97 s.", "Its runs, timed or not, include those on the perfect crystal, and any on an element, but not those behind its hull of competing phases."]}}